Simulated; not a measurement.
{"formula": "SrCuAg", "space_group": "P-6m2", "property": "plasma frequency and Fermi velocity", "method": {"name": "r²SCAN", "program": "The DFT code and BoltzTraP2 26.3.1", "known_error": "In our tests on 28 metals, its plasma frequencies missed the measured ones by 13% in the median and were mostly too high, most of all in the magnets Fe and FeSn, at 1.7 and 2.6 times the measured."}, "notes": ["BoltzTraP2 interpolated the bands from 576 irreducible k-points. The sums over the Fermi surface are at 300 K, without spin–orbit coupling. The plasma frequency is Drude's, unscreened. All electrons are taken to have one mean free path λ, which isn't calculated. Correlations that make electrons heavier are left out."], "structure": {"cell": {"a": 4.499, "c": 4.174}, "sites": [["Sr", "1a", 0, 0, 0], ["Cu", "1d", "1/3", "2/3", 0.5], ["Ag", "1f", "2/3", "1/3", 0.5]], "relaxed_in": "r²SCAN", "starting_structure": "a calculated one from the Alexandria database"}, "values": {"plasma_frequency_eV": 5.24, "rms_fermi_velocity_1e5_m_per_s": 8.54, "resistivity_times_mean_free_path_1e-16_ohm_m2": 15.7, "lowest_plasma_frequency_eV": 4.26, "highest_plasma_frequency_eV": 5.67, "resistivity_times_mean_free_path_along_best_axis_1e-16_ohm_m2": 13.6, "resistivity_times_mean_free_path_along_worst_axis_1e-16_ohm_m2": 22.3}, "ground_state": {"method": "r²SCAN", "program": "dft", "energy_above_hull_meV_per_atom": 62, "magnetic_order": "none"}, "notes_on_the_results": {"notes": ["The plasma frequency is 5.67 eV in the ab plane and 4.26 along c, with a root mean square of 5.24. On their own k-mesh, these sums have 0.35 states per eV and atom at the Fermi level.", "The resistivity times λ is 13.6 × 10⁻¹⁶ Ω m² in the ab plane and 22.3 along c, with a harmonic mean of 15.7."]}, "run_times": {"this_property": ["r²SCAN single point with band energies, 5 runs (3 atoms, 810 k-points): from 9 s (bands at 96 k-points) to 22 s (bands at 320 k-points) on 4 vCPUs (AMD EPYC), summing to 84 s.", "BoltzTraP2, band interpolation and Boltzmann transport, 3 runs (3 atoms, 2 bands): from 6 s (96 irreducible k-points) to 7 s (576 irreducible k-points) on 4 vCPUs (Intel Xeon), summing to 19 s.", "Together these used 6.9 vCPU-minutes."]}}